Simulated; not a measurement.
{"formula": "RaFeTeO6", "space_group": "P312", "property": "magnetic ground state among collinear orders", "method": {"name": "r²SCAN+U (U = 2.5 eV on Fe)", "program": "dft", "known_error": "On oxides and halides with a U in our tests, it told rightly whether a magnet has a net moment or is an antiferromagnet in 158 of 184, missed measured ordered moments by 0.3 μB on average, and gave an order to 10 of 11 that really have none."}, "notes": ["The moments are spins alone, and a site's is that within a sphere whose radius is about 0.4 of its atom's shortest bond.", "The values with spin–orbit coupling rest on a further run, with no atom moved and the spins started along c. All the others leave it out.", "Nearly all the compounds of Ra from which the hull is built are copies of like elements' compounds, so a missing competing phase is likelier than usual.", "In our tests on oxides, the gap in r²SCAN with a U missed measured ones by 0.5 eV on average, and was about as often too wide as too narrow."], "caution": "Some of these results are doubtful; see the notes after them.", "values": {"magnetic_order": "ferromagnetic", "kind_of_order_is_decided_in_this_method": false, "net_moment_μB_per_formula_unit": 4.0, "magnetisation_T": 0.33, "site_moments_μB": {"Fe": 3.42, "O": [0.09, 0.03, -0.03]}, "with_spin_orbit": {"sizes_of_spin_moments_μB": {"Fe": 3.42}, "net_spin_moment_μB_per_formula_unit": 4.0}, "without_it_on_the_same_k_points": {"sizes_of_spin_moments_μB": {"Fe": 3.42}, "net_spin_moment_μB_per_formula_unit": 4.0}, "list_of_orders": [{"order": "parallel spins", "energy_meV_per_magnetic_atom": 0}, {"order": "spins opposed in none of the Fe–Fe pairs at 5.15 Å and all at 5.96 Å", "energy_meV_per_magnetic_atom": 0.4}, {"order": "spins opposed in half of the Fe–Fe pairs at 5.15 Å and none at 5.96 Å", "energy_meV_per_magnetic_atom": 6.4}, {"order": "spins opposed in all of the Fe–Fe pairs at 5.15 Å and all at 5.96 Å", "energy_meV_per_magnetic_atom": 8.5}]}, "structure": {"cell": {"a": 5.2, "c": 5.965}, "sites": [["Ra", "1a", 0, 0, 0], ["Fe", "1d", "1/3", "2/3", 0.5], ["Te", "1f", "2/3", "1/3", 0.5], ["O", "6l", -0.0038, 0.3892, 0.6843]], "relaxed_in": "r²SCAN+U (U = 2.5 eV on Fe)", "starting_structure": "a guess, made by putting other elements into another crystal's structure, with its cell estimated from like compounds, by learned potentials and a fit to DFT's volumes"}, "ground_state": {"method": "r²SCAN+U", "program": "dft", "energy_above_hull_meV_per_atom": 12}, "notes_on_the_results": {"notes": ["By their coarse meshes of k-points, the list's energies can be several meV off.", "The magnetic order is undecided, since the lowest states are too close to rank with confidence. One of them has opposed spins and no net moment, and the values are for another.", "This is the lowest state found from 16 collinear starts. The list's distances and energies, per Fe, are from rougher runs with fewer k-points, on one structure close to the final one. With the two compared states relaxed and with the full k-points, the best other state lies 0.4 meV per Fe higher. In the rougher runs, an opposed order at +0.4 meV per Fe has a gap in r²SCAN+U that is 0.10 eV wider than parallel spins'. The list leaves out further states, from +8.6 up.", "A distortion to a lower symmetry strains the crystal by up to 2.5% and shifts atoms by up to 0.09 Å, which is averaged out in the structure that is given. Before that averaging, Fe has 6 O (2 at 1.88, 2 at 1.91 and 2 at 2.08 Å).", "The electrons with a U may settle in several states, and this is the lowest that a search found in this cell."]}}